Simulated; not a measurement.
{"material": "amorphous Ge₄₅Te₅₅", "family": "infrared chalcogenide glasses", "design": {"base": "Ge", "second": "Te", "second_percent": 55, "third": null, "third_percent": 0, "fourth": null, "fourth_percent": 0}, "nominal_atomic_percent": {"Ge": 45.0, "Te": 55.0}, "method": "One cell of this glass, which learned potentials quenched from the melt and DFT then relaxed. One cell's values scatter about the glass's. The melts were cooled under a load, which was chosen to bring six trial glasses near their measured densities. So fast a quench leaves more disorder than a real glass has, and the composition may really crystallise or unmix. VASP then calculated the cells in r²SCAN+rVV10 at one k-point, without spin. A cell counts as relaxed if no force is over 0.15 eV/Å. A learned potential proposes how the ions follow a strain or a field, and directions in which it slides are pinned. That can leave one cell's modulus a fifth too high. The moduli are Voigt's averages, an upper bound. Neighbours are counted within 0.4 Å of the sum of their covalent radii but not across four-membered rings, and their means are over the atoms. The mean bond length averages each kind of bond's median. The formation energy is from the elements' crystals and molecules, whose runs had their own cutoff and k-meshes, with no correction. The electrons' responses are plain r²SCAN's. The spectrum is of independent electrons on a finer mesh, with the empty bands raised by HSE06's shift. Tauc's line is fitted where α is 100,000 to 400,000 per cm. The index is at 1550 nm, from that spectrum alone. The index leaves out the defects' absorption, below the Tauc gap or under 0.25 eV in r²SCAN. A nearly gapless cell's index can be a fifth from the others'.", "check_against_measurements": {"summary": "Against measurements on chalcogenide films and glasses, this method's mean error, and its root-mean-square error in a change, were: density 3% low and 4% (32 cases, and 1 with no value); Young's modulus 14% low and 20% (32 cases); index 7% high and 11% (18 cases); dielectric constant κ 4% high and 24% (8 cases, and 2 with no value); Tauc gap 22% low and 29% (27 cases). Over amorphous materials of all sorts, they were 1% high and 2% for 50 bond lengths, and 1% high and 13% for 53 coordination numbers. Between like materials the Tauc gap did no better than predicting no change. There were too few cases to judge dielectric constant κ. No formation energy or thermal conductivity was compared.", "properties": {"density": {"bar": "met", "least_change_taken_as_resolved": "10%"}, "Young's modulus": {"bar": "missed, with an error in a change of 20%, against a bar of 13% and 44% for predicting no change", "least_change_taken_as_resolved": "22%"}, "refractive index": {"bar": "missed, with an error in a change of 11%, against a bar of 3.5% and 22% for predicting no change", "least_change_taken_as_resolved": "13%"}, "mean bond length": {"bar": "missed, with an error in a change of 2.7% among films, against a bar of 2% and 22% for predicting no change", "least_change_taken_as_resolved": "4%"}, "mean coordination number": {"bar": "missed, with an error in a change of 13% (15% among films), against a bar of 10% and 69% for predicting no change", "least_change_taken_as_resolved": "17%"}}, "failed": {"Tauc gap, between like materials": "an error in a change of 29%, against a bar of 9% and 24% for predicting no change"}}, "atoms_in_the_cell": {"Ge": 45, "Te": 55}, "density_g_per_cm3": 5.501, "youngs_modulus_gpa": 23.595, "mean_coordination": 2.9, "mean_bond_length_angstrom": 2.708, "formation_energy_ev_per_atom": 0.071, "refractive_index": 4.621, "bulk_modulus_gpa": 21.981, "shear_modulus_gpa": 8.93, "hse06_gap_between_levels_at_gamma_ev": 0.251, "failures": ["It gave no response to a field. Its gap in r²SCAN is under 0.25 eV, which is too narrow for a finite field."], "structure_from_the_learned_potential": {"cubic_cell_side_angstrom": 14.531, "positions_angstrom": {"Ge": [[3.873, 9.765, 2.408], [1.232, 0.285, 9.753], [10.213, 13.52, 8.818], [4.638, 8.384, 12.038], [1.011, 9.374, 7.317], [10.401, 14.078, 12.696], [3.646, 9.312, 4.817], [7.618, 10.743, 10.64], [4.431, 7.935, 0.735], [14.324, 1.26, 2.357], [10.101, 6.482, 7.382], [14.097, 0.389, 11.768], [4.608, 3.582, 0.512], [1.695, 10.398, 13.771], [12.569, 9.113, 10.17], [13.913, 5.752, 8.411], [12.502, 6.675, 6.594], [13.914, 11.278, 13.21], [0.57, 2.572, 12.504], [7.911, 10.487, 3.077], [3.975, 0.538, 12.214], [5.577, 5.285, 3.605], [2.514, 11.692, 11.658], [7.143, 4.096, 6.778], [7.302, 9.768, 14.269], [11.606, 3.731, 13.404], [0.631, 4.645, 1.38], [8.335, 2.11, 9.471], [1.114, 13.628, 5.311], [9.639, 1.399, 7.477], [12.83, 7.604, 13.309], [6.492, 9.86, 8.494], [10.699, 3.586, 4.771], [12.462, 4.537, 10.067], [8.959, 12.203, 6.981], [11.779, 13.136, 4.87], [4.519, 7.017, 7.506], [7.67, 2.358, 13.089], [4.926, 13.17, 5.099], [6.496, 4.873, 10.434], [3.061, 1.758, 3.945], [11.825, 10.03, 7.864], [6.487, 12.514, 12.126], [12.209, 9.684, 1.848], [11.443, 6.207, 1.971]], "Te": [[2.023, 7.909, 13.18], [13.064, 11.984, 2.909], [4.028, 9.552, 9.567], [8.851, 4.002, 2.244], [4.613, 4.616, 6.017], [1.999, 7.481, 5.676], [1.244, 4.076, 7.684], [11.566, 10.114, 13.788], [7.15, 4.778, 0.122], [3.354, 5.988, 2.219], [8.1, 0.118, 11.124], [2.234, 14.067, 2.846], [2.178, 13.758, 13.461], [12.972, 0.904, 4.874], [9.418, 9.577, 6.934], [4.767, 5.401, 12.222], [10.909, 3.816, 7.454], [6.409, 12.414, 7.381], [5.822, 2.744, 9.03], [10.397, 8.536, 3.198], [2.932, 0.886, 6.418], [7.076, 8.092, 1.705], [0.992, 3.394, 3.853], [7.679, 1.664, 5.74], [5.452, 11.841, 2.69], [7.859, 8.527, 12.034], [8.962, 4.112, 11.081], [9.75, 1.582, 0.019], [13.846, 7.607, 1.393], [9.22, 13.115, 4.513], [5.537, 0.942, 14.234], [12.634, 3.482, 1.381], [11.69, 1.004, 10.817], [5.408, 2.549, 2.996], [13.265, 13.75, 14.027], [1.556, 10.753, 1.839], [10.183, 11.382, 10.59], [8.744, 11.653, 0.714], [12.474, 12.601, 7.433], [13.26, 9.093, 5.834], [0.45, 7.85, 9.498], [10.875, 6.926, 9.978], [1.756, 2.444, 0.291], [3.045, 11.532, 6.125], [10.516, 6.277, 13.815], [14.063, 2.079, 8.624], [14.367, 11.652, 10.657], [12.775, 5.312, 4.419], [14.186, 5.012, 12.242], [8.639, 5.559, 4.631], [5.953, 8.47, 5.689], [2.691, 2.427, 10.872], [7.052, 6.784, 8.789], [4.652, 13.393, 10.35], [4.927, 10.812, 13.657]]}}, "structure_relaxed_by_dft": {"cubic_cell_side_angstrom": 14.589, "positions_angstrom": {"Ge": [[3.972, 9.921, 2.517], [1.317, 0.281, 9.792], [10.303, 13.631, 9.045], [4.646, 8.388, 12.223], [0.893, 9.511, 7.318], [10.385, 14.195, 12.75], [3.685, 9.517, 4.953], [7.671, 10.798, 10.768], [4.443, 8.032, 0.856], [14.47, 1.251, 2.237], [10.092, 6.202, 7.331], [14.109, 0.251, 11.758], [4.685, 3.588, 0.511], [1.798, 10.491, 13.968], [12.643, 9.049, 10.264], [13.985, 5.767, 8.41], [12.49, 6.609, 6.592], [13.965, 11.398, 13.321], [0.453, 2.595, 12.468], [8.09, 10.532, 3.035], [3.918, 0.508, 12.324], [5.627, 5.407, 3.522], [2.478, 11.737, 11.628], [7.171, 4.201, 6.722], [7.288, 9.83, 14.335], [11.644, 3.496, 13.441], [0.597, 4.609, 1.29], [8.247, 2.118, 9.378], [1.248, 13.712, 5.223], [9.519, 1.32, 7.35], [12.886, 7.494, 13.366], [6.403, 9.943, 8.653], [11.154, 3.23, 4.647], [12.615, 4.628, 10.183], [9.04, 12.273, 7.074], [11.761, 13.214, 4.83], [4.508, 7.068, 7.581], [7.557, 2.487, 13.045], [5.03, 13.311, 5.286], [6.505, 4.947, 10.401], [3.161, 1.728, 3.776], [11.865, 10.052, 7.976], [6.512, 12.586, 12.212], [12.143, 9.663, 1.816], [11.399, 6.097, 2.019]], "Te": [[2.058, 7.945, 13.44], [13.037, 11.966, 2.886], [3.964, 9.525, 9.704], [8.963, 4.116, 2.434], [4.623, 4.782, 5.931], [2.037, 7.671, 5.722], [1.283, 4.1, 7.705], [11.599, 10.09, 13.775], [7.186, 4.83, 0.2], [3.335, 6.061, 2.224], [8.096, 0.11, 11.084], [2.407, 14.03, 2.742], [2.13, 13.721, 13.553], [12.965, 0.989, 4.844], [9.433, 9.621, 7.102], [4.824, 5.45, 12.251], [11.036, 3.573, 7.368], [6.453, 12.517, 7.569], [5.743, 2.828, 8.98], [10.324, 8.449, 3.182], [3.081, 0.948, 6.292], [7.104, 8.105, 1.71], [1.038, 3.33, 3.781], [7.564, 1.743, 5.649], [5.616, 11.963, 2.821], [7.829, 8.516, 12.118], [8.967, 4.121, 10.962], [9.706, 1.757, 14.515], [13.815, 7.582, 1.393], [9.164, 13.112, 4.538], [5.522, 0.9, 14.331], [12.693, 3.395, 1.395], [11.694, 1.005, 10.817], [5.526, 2.642, 2.951], [13.169, 13.859, 14.091], [1.548, 10.743, 2.022], [10.224, 11.431, 10.756], [8.904, 11.68, 0.673], [12.451, 12.645, 7.417], [13.22, 9.054, 5.874], [0.479, 7.908, 9.469], [10.964, 6.881, 10.01], [1.764, 2.419, 0.165], [3.048, 11.75, 6.285], [10.609, 6.113, 13.851], [14.278, 1.946, 8.492], [14.304, 11.803, 10.732], [12.956, 5.28, 4.394], [14.507, 5.2, 12.179], [8.605, 5.772, 4.696], [5.976, 8.71, 5.988], [2.687, 2.406, 10.92], [7.104, 6.906, 8.81], [4.601, 13.346, 10.473], [4.911, 10.976, 13.844]]}}, "run_times": ["melt and quench on a learned NEP in LAMMPS, and an anneal on PET-MAD-S 1.6, 6 runs (100 atoms): 1,172 to 1,862 s each on 4 vCPUs (AMD EPYC).", "r²SCAN+rVV10 relaxation in VASP, 6 runs (100 atoms): 394 to 1,189 s each on 16 vCPUs (AMD EPYC, Intel Xeon).", "a step, with no result, 4 runs: 51 to 94 s each on 16 vCPUs (AMD EPYC, Intel Xeon).", "r²SCAN+rVV10 elastic constants in VASP, 6 runs (100 atoms): 526 to 1,320 s each on 16 vCPUs (AMD EPYC, Intel Xeon).", "HSE06 levels in VASP, 4 runs (100 atoms): 149 to 230 s each on 16 vCPUs (AMD EPYC, Intel Xeon).", "r²SCAN optical spectrum in VASP, 4 runs (100 atoms): 399 to 765 s each on 16 vCPUs (AMD EPYC, Intel Xeon)."]}